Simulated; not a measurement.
{"formula": "Sr2V2O7", "space_group": "Cmc2_1", "property": "band gap under pressure", "method": {"name": "r²SCAN, from cells of slightly less and more volume with the shape and atoms relaxed, at 0 K", "program": "dft", "known_error": "In our tests of r²SCAN on nine mostly stiff crystals without moments, the gap's dE/d ln V was on average 1.0 eV from the measured one and its dE/dP 7 meV per GPa, though a soft crystal's error per GPa can be many times that."}, "notes": ["The remaining notes are on the crystal's structure and ground state.", "The gap in r²SCAN is typically 20 to 30% too narrow, by our tests."], "caution": "Some of these results are doubtful; see the notes after them.", "structure": {"cell": {"a": 3.704, "b": 25.647, "c": 5.846}, "sites": [["Sr", "4a", 0, 0.0489, 0], ["Sr", "4a", 0, 0.1983, 0.3707], ["V", "4a", 0, 0.334, 0.4077], ["V", "4a", 0, 0.4333, 0.0029], ["O", "4a", 0, 0.0556, 0.5521], ["O", "4a", 0, 0.1532, 0.9677], ["O", "4a", 0, 0.2843, 0.6091], ["O", "4a", 0, 0.3005, 0.1673], ["O", "4a", 0, 0.3826, 0.8276], ["O", "4a", 0, 0.4047, 0.3032], ["O", "4a", 0, 0.4863, 0.811]], "relaxed_in": "r²SCAN", "starting_structure": "a guess, made by putting other elements into another crystal's structure, and relaxing or resizing it with learned potentials"}, "values": {"gap_slope_with_pressure_meV_per_GPa": 10.0, "gap_slope_with_log_volume_eV": -0.87, "least_direct_gap_slope_with_log_volume_eV": -2.73, "hydrostatic_bulk_modulus_GPa": 86.7}, "ground_state": {"method": "r²SCAN", "program": "dft", "energy_above_hull_meV_per_atom": 92, "band_gap_eV": 1.68, "magnetic_order": "none"}, "notes_on_the_results": {"notes": ["With 2% less and more volume (steps of 0.02 in ln V), and the shape and atoms relaxed, the pressure changes by +1.79 and −1.68 GPa, which is a bulk modulus of 86.7 GPa. Each 1% of volume changes a by −0.01%, b by 0.42% and c by 0.58%.", "The r²SCAN gap changes by +15 meV when squeezed and by −20 meV when stretched, so dE/d ln V is −0.87 eV and dE/dP is 10.0 meV per GPa.", "The least direct gap changes by +55 meV when squeezed and by −54 meV when stretched, so its dE/d ln V is −2.73 eV and its dE/dP is 31.5 meV per GPa.", "A small strain leads to a lower energy, so the structure may be unstable, and these results are for it with its symmetry kept.", "A slope of under 1 eV in the volume is within the method's error, so even its sign is unsure.", "The remaining notes are on the crystal's structure and ground state.", "The crystal lies 92 meV per atom above another structure of this formula, in space group P4_1."]}, "run_times": {"this_property": ["r²SCAN relaxation in a fixed cell, 6 runs (22 atoms, 160 k-points): from 25 s (4 steps) to 45 s (7 steps) on 16 vCPUs (AMD EPYC), summing to 3.6 min.", "r²SCAN single point with band energies, 3 runs (22 atoms, 48 k-points, bands at 33 k-points): 9 to 10 s each on 16 vCPUs (AMD EPYC), summing to 28 s.", "Together these used 65 vCPU-minutes."]}}